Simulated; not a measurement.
{"series": "Permittivity and gap: anatase TiO₂ with 1 Ga for Ti and 1 M for Ti in 8 formula units, in the lowest arrangement found, stress-free", "what_changes": "M", "about": "These values are gathered from the members' own records, and the series may have further members that aren't given here. A pair of members is compared in the methods that have both. The methods disagree on it if two put it in opposite orders, each by more than any stated margin, and it's otherwise too close to tell if one is within that margin. Signs are counted likewise. A percentage is null where the mean size is within the margin. Agreement between methods doesn't show that they're right.", "quantities": [{"quantity": "1000 over the mean static permittivity", "methods_and_checks": ["DFT in VASP at 0 K, in small ordered cells, from structures that the learned potential PET-MAD proposed. Each functional has its own relaxations. A ferroelectric cell's permittivity is that of one frozen domain. So a dopant or strain that makes it more polar can lower it here, and yet raise it at room temperature, by bringing the Curie point nearer. No such permittivity has a check against measurements. Of the checks against measurements that bear on such cells, r²SCAN+rVV10 passed 1 and missed 3, as the members' records say. It missed the check of changes with doping and alloying. A doped cell is one arrangement in one shape of cell, either of which can decide the sign of a change."], "members": [{"member": "P", "note": "As the cell repeats, its added Ga and P atoms form endless sheets of sites under 4 Å apart. By formal charges, its ions' shifts give a polarisation in µC/cm² of 12.9 in r²SCAN+rVV10, 12.9 in PBEsol and 13.3 in the LDA. Its own record lists a doubt.", "r²SCAN+rVV10": 34.1, "PBEsol": 33.2, "LDA": 34.7}, {"member": "Sb", "note": "As the cell repeats, its added Ga and Sb atoms form endless sheets of sites under 4 Å apart.", "r²SCAN+rVV10": 29.8, "PBEsol": 28.0, "LDA": 32.2}, {"member": "Ta", "note": "As the cell repeats, its added Ga and Ta atoms form endless sheets of sites under 4 Å apart.", "r²SCAN+rVV10": 25.7, "PBEsol": 23.7, "LDA": 27.6}, {"member": "V", "note": "As the cell repeats, its added Ga and V atoms form endless sheets of sites under 4 Å apart.", "r²SCAN+rVV10": 18.5, "PBEsol": 19.1, "LDA": 23.1}], "agreement": {"margin": 0.5, "all methods": {"on_each_member's_sign": {"agree": 4, "disagree": 0}, "on_each_pair's_order": {"agree": 6, "disagree": 0}}, "PBEsol against r²SCAN+rVV10": {"on_each_member's_sign": {"agree": 4, "disagree": 0}, "on_each_pair's_order": {"agree": 6, "disagree": 0}, "mean_difference": -1.02, "mean_absolute_difference_as_percent_of_the_mean_size": 4.9, "mean_absolute_difference_in_changes_between_members_as_percent_of_their_mean_size": 17.1}, "LDA against r²SCAN+rVV10": {"on_each_member's_sign": {"agree": 4, "disagree": 0}, "on_each_pair's_order": {"agree": 6, "disagree": 0}, "mean_difference": 2.38, "mean_absolute_difference_as_percent_of_the_mean_size": 8.8, "mean_absolute_difference_in_changes_between_members_as_percent_of_their_mean_size": 24.6}}}, {"quantity": "the permittivity between fields of ±1 MV/cm along the most polarisable axis", "methods_and_checks": ["DFT in VASP at 0 K, in small ordered cells, from structures that the learned potential PET-MAD proposed. Each functional has its own relaxations. Of the checks against measurements that bear on such cells, r²SCAN+rVV10 passed none and missed 1, as the members' records say. A doped cell is one arrangement in one shape of cell, either of which can decide the sign of a change."], "members": [{"member": "P", "note": "As the cell repeats, its added Ga and P atoms form endless sheets of sites under 4 Å apart. Its own record lists a doubt.", "r²SCAN+rVV10": 34.8, "PBEsol": 37.8, "LDA": 31.4}, {"member": "Sb", "note": "As the cell repeats, its added Ga and Sb atoms form endless sheets of sites under 4 Å apart.", "r²SCAN+rVV10": 40.6, "PBEsol": 43.3, "LDA": 36.8}, {"member": "Ta", "note": "As the cell repeats, its added Ga and Ta atoms form endless sheets of sites under 4 Å apart.", "r²SCAN+rVV10": 46.6, "PBEsol": 50.6, "LDA": 42.7}, {"member": "V", "note": "As the cell repeats, its added Ga and V atoms form endless sheets of sites under 4 Å apart.", "r²SCAN+rVV10": 64.3, "PBEsol": 61.6, "LDA": 50.0}], "agreement": {"margin": 1.5, "all methods": {"on_each_member's_sign": {"agree": 4, "disagree": 0}, "on_each_pair's_order": {"agree": 6, "disagree": 0}}, "PBEsol against r²SCAN+rVV10": {"on_each_member's_sign": {"agree": 4, "disagree": 0}, "on_each_pair's_order": {"agree": 6, "disagree": 0}, "mean_difference": 1.75, "mean_absolute_difference_as_percent_of_the_mean_size": 6.7, "mean_absolute_difference_in_changes_between_members_as_percent_of_their_mean_size": 21.6}, "LDA against r²SCAN+rVV10": {"on_each_member's_sign": {"agree": 4, "disagree": 0}, "on_each_pair's_order": {"agree": 6, "disagree": 0}, "mean_difference": -6.35, "mean_absolute_difference_as_percent_of_the_mean_size": 13.6, "mean_absolute_difference_in_changes_between_members_as_percent_of_their_mean_size": 34.7}}}, {"quantity": "the gap, in eV", "methods_and_checks": ["DFT in VASP at 0 K, in small ordered cells, from structures that the learned potential PET-MAD proposed. Each functional has its own relaxations, but for the hybrids and any G₀W₀, which are on the r²SCAN+rVV10 structures. Of the checks against measurements that bear on such cells, HSE06 passed 1 and missed none, as the members' records say. A doped cell is one arrangement in one shape of cell, either of which can decide the sign of a change."], "members": [{"member": "P", "note": "As the cell repeats, its added Ga and P atoms form endless sheets of sites under 4 Å apart. Its own record lists a doubt.", "r²SCAN+rVV10": 2.47, "PBEsol": 2.04, "LDA": 2.14, "HSE06": 3.61, "dielectric-dependent hybrid": 3.75}, {"member": "Sb", "note": "As the cell repeats, its added Ga and Sb atoms form endless sheets of sites under 4 Å apart.", "r²SCAN+rVV10": 2.67, "PBEsol": 2.27, "LDA": 2.25, "HSE06": 3.83, "dielectric-dependent hybrid": 3.8}, {"member": "Ta", "note": "As the cell repeats, its added Ga and Ta atoms form endless sheets of sites under 4 Å apart.", "r²SCAN+rVV10": 2.62, "PBEsol": 2.22, "LDA": 2.2, "HSE06": 3.78, "dielectric-dependent hybrid": 3.71}, {"member": "V", "note": "As the cell repeats, its added Ga and V atoms form endless sheets of sites under 4 Å apart.", "r²SCAN+rVV10": 2.29, "PBEsol": 2.06, "LDA": 2.04, "HSE06": 3.43, "dielectric-dependent hybrid": 3.28}], "agreement": {"margin": 0.02, "all methods": {"on_each_member's_sign": {"agree": 4, "disagree": 0}, "on_each_pair's_order": {"agree": 4, "disagree": 1, "too_close_to_tell": 1}}, "PBEsol against r²SCAN+rVV10": {"on_each_member's_sign": {"agree": 4, "disagree": 0}, "on_each_pair's_order": {"agree": 5, "disagree": 0, "too_close_to_tell": 1}, "mean_difference": -0.365, "mean_absolute_difference_as_percent_of_the_mean_size": 14.5, "mean_absolute_difference_in_changes_between_members_as_percent_of_their_mean_size": 46.5}, "LDA against r²SCAN+rVV10": {"on_each_member's_sign": {"agree": 4, "disagree": 0}, "on_each_pair's_order": {"agree": 6, "disagree": 0}, "mean_difference": -0.355, "mean_absolute_difference_as_percent_of_the_mean_size": 14.1, "mean_absolute_difference_in_changes_between_members_as_percent_of_their_mean_size": 46.5}, "HSE06 against r²SCAN+rVV10": {"on_each_member's_sign": {"agree": 4, "disagree": 0}, "on_each_pair's_order": {"agree": 6, "disagree": 0}, "mean_difference": 1.15, "mean_absolute_difference_as_percent_of_the_mean_size": 45.8, "mean_absolute_difference_in_changes_between_members_as_percent_of_their_mean_size": 6.2}, "dielectric-dependent hybrid against r²SCAN+rVV10": {"on_each_member's_sign": {"agree": 4, "disagree": 0}, "on_each_pair's_order": {"agree": 5, "disagree": 1}, "mean_difference": 1.12, "mean_absolute_difference_as_percent_of_the_mean_size": 44.7, "mean_absolute_difference_in_changes_between_members_as_percent_of_their_mean_size": 70.5}}}]}